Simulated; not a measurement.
{"formula": "LiLuW2O8", "space_group": "P2/c", "property": "effective masses", "method": {"name": "r²SCAN without spin–orbit coupling or phonons, as the bare bands' conductivity masses, averaged over each edge's carriers at 300 K", "program": "Our DFT code and BoltzTraP2 26.3.1"}, "notes": ["A carrier's mass is the harmonic mean over directions.", "The distance to the next band is the least at one k-point, among the states within 0.1 eV of the edge.", "r²SCAN puts lutetium's filled 4f level too high, so it may form the valence top here or mix into it, where a real crystal's doesn't.", "Coordinates of k are in the reciprocal axes of the conventional cell.", "The remaining notes are on the crystal's structure and ground state.", "In a wide-gap oxide of Ti, V, Nb, Ta, Mo or W, the gap in r²SCAN is typically 0 to 15% below the measured edge of absorption, by our tests."], "caution": "Some of these results are doubtful; see the notes after them.", "structure": {"cell": {"a": 4.96, "b": 5.863, "c": 10.825, "beta": 115.05}, "sites": [["Li", "2e", 0, 0.2271, 0.25], ["Lu", "2f", 0.5, 0.8178, 0.25], ["W", "4g", 0.2654, 0.32, 0.0153], ["O", "4g", 0.1575, 0.3934, 0.5983], ["O", "4g", 0.2283, 0.1258, 0.1335], ["O", "4g", 0.2809, 0.136, 0.8865], ["O", "4g", 0.3446, 0.4056, 0.3885]], "relaxed_in": "r²SCAN", "starting_structure": "a calculated one from the Materials Project"}, "values": {"electron_mass_mₑ": 4.9, "electron_masses_by_direction_mₑ": {"along b": 3.2, "at 4° from a": 4.6, "at 4° from the normal to the ab plane": 11}, "electron_density_of_states_mass_mₑ": 5.1, "effective_density_of_conduction_states_at_300_K_per_cm3": 2.9e+20, "conduction_bottom_at": "zone-boundary point k = (0, 0.5, 0)", "distance_to_the_next_conduction_band_eV": 0.0, "hole_mass_mₑ": 3.5, "hole_masses_by_direction_mₑ": {"at 20° from [10−1]": 2.6, "along b": 2.7, "at 23° from [101]": 9.9}, "hole_density_of_states_mass_mₑ": 5.4, "effective_density_of_valence_states_at_300_K_per_cm3": 3.2e+20, "valence_top_at": "near k = (0.39, 0, −0.29)", "distance_to_the_next_valence_band_eV": 0.0}, "ground_state": {"method": "r²SCAN", "program": "our DFT code", "energy_above_hull_meV_per_atom": 0, "magnetic_order": "none"}, "notes_on_the_results": {"notes": ["HSE06 puts the valence top at zone-boundary point k = (0.5, 0, 0), so the holes' masses may differ from these.", "The remaining notes are on the crystal's structure and ground state.", "An estimate puts this formula's other structure higher. It rests on a stored DFT result in VASP's r²SCAN, shifted by a fit to the scale of our DFT code's r²SCAN. Only the shift depends on a structure that a learned potential relaxed."], "on_the_method": {"known_error": "We have no test on bands as narrow as its electrons' and holes', whose masses depend strongly on the functional, and whose real carriers often hop as small polarons."}}, "run_times": {"this_property": ["Our DFT code, r²SCAN single point with band energies, 6 runs (24 atoms, 36 k-points): from 10 s (bands at 57 k-points) to 27 s (bands at 320 k-points) on 16 vCPUs (AMD EPYC), summing to 1.9 min.", "Our DFT code, r²SCAN single point with band energies (24 atoms, 36 k-points, bands at 1 k-point): 13 s on 4 vCPUs (AMD EPYC).", "BoltzTraP2, band interpolation and Boltzmann transport (24 atoms, 13 bands, 593 irreducible k-points): 36 s on 4 vCPUs (AMD EPYC).", "Together these used 34 vCPU-minutes."]}}